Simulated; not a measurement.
{"formula": "SmVO3", "space_group": "Pnma", "property": "surface energy and band edges", "of": {"face": "(0 0 1)", "termination": "2 O, with O at 0.51 Å beneath it as cut"}, "method": {"name": "r²SCAN+U (U = 1 eV on V) on a slab, with HSE06 for the band edges that are marked so", "program": "our DFT code", "known_error": "Magnets with a gap are untested, and on ten faces of other crystals ionisation energies were on average 0.8 eV too low in r²SCAN and 0.4 eV off in HSE06, and up to 1.7 and 1.1 too low. No slab in those tests had a U."}, "notes": ["The slab was started in the crystal's magnetic order, and no other was tried at the face.", "The moments are sizes, for each element's outermost atoms, however deep those lie. Each is within a sphere whose radius is about 0.4 of its atom's shortest bond, so a change in that bond at the face changes the value by that alone.", "The cut breaks 13.9 Sm–O (2.33 to 2.53 Å) and 9.3 V–O (2.07 Å) bonds per nm², for the two new faces together.", "The band edges leave out the 4f levels of Sm, which may really lie in the gap and set the ionisation energy or the affinity.", "The slab is bare and stoichiometric. A learned potential (PET-OMat) chose its cut and starting positions, from which r²SCAN+U relaxed it, with its middle held. A reconstruction may have been missed.", "The remaining notes are on the crystal's structure and ground state.", "Sm is calculated as trivalent, with its 4f electrons held in the core, so their moment and levels are left out. Its PAW file is pslibrary's, regenerated with an added f projector that was set by agreement with VASP.", "Sm's empty 4f level may really lie below the conduction band, and narrow the gap.", "In our tests on oxides, the gap in r²SCAN with a U missed measured ones by 0.5 eV on average, and was about as often too wide as too narrow.", "r²SCAN+U can choose the wrong magnetic order, or give one to a crystal that really has none."], "caution": "Some of these results are doubtful; see the notes after them.", "structure": {"cell": {"a": 5.644, "b": 7.635, "c": 5.398}, "sites": [["Sm", "4c", 0.0628, 0.25, 0.4809], ["V", "4a", 0, 0, 0], ["O", "4c", 0.4714, 0.25, 0.5988], ["O", "8d", 0.2077, 0.5513, 0.693]], "relaxed_in": "r²SCAN+U (U = 1 eV on V)", "starting_structure": "a calculated one from the Materials Project", "slab": {"atoms": 60, "thickness_A": 16.2, "surface_cell": {"a": 5.64, "b": 7.63, "gamma": 90.0}}}, "values": {"surface_energy_J_per_m2": 1.57, "ionisation_energy_eV": 4.14, "electron_affinity_eV": 2.74, "ionisation_energy_hse06_eV": 4.85, "electron_affinity_hse06_eV": 2.05, "gap_at_face_eV": 1.39, "tensile_surface_stress_averaged_over_directions_N_per_m": 1.0, "outer_atoms_move_out_from_slab_middle_A": {"O": -0.2}, "moment_within_spheres_of_topmost_atoms_μB": {"V": 1.39}, "their_moment_within_spheres_in_the_crystal_μB": {"V": 1.47}}, "ground_state": {"method": "r²SCAN+U", "program": "our DFT code", "energy_above_hull_meV_per_atom": 0, "magnetic_order_without_4f_moments": "antiferromagnetic"}, "notes_on_the_results": {"notes": ["In HSE06 the crystal and the slab may have their open shells in different states, so its band edges are less sure.", "In the slab's middle, the orbitals that have a U started from the crystal's own filling. Near its faces they went on from a thinner slab's, which had started from that too. The free atoms were slightly shaken. Some or all of the outer V ions ended in another filling than the crystal's. The outer ions' other fillings weren't searched, and one may lie lower."]}, "run_times": {"this_property": ["The learned potential PET-OMat, first guess at the structure, which DFT may not use (20 atoms): 7 s on 4 vCPUs (Intel Xeon).", "The learned potential PET-OMat, screening and relaxations of candidate slabs, 5 runs: from 59 s (at most 96 atoms, 1 face) to 3.6 min (at most 96 atoms, 11 faces) on 16 vCPUs (AMD EPYC), summing to 10 min.", "Our DFT code, r²SCAN+U relaxation in a fixed cell, 8 runs (spin-polarised): from 46 s (20 atoms, 60 k-points, 5 steps) to 3.9 min (60 atoms, 9 k-points, cell with vacuum, 6 steps) on 16 vCPUs (Intel Xeon), summing to 20 min.", "Our DFT code, r²SCAN+U single point, 15 runs (spin-polarised): from 11 s (20 atoms, 60 k-points) to 26 min (60 atoms, 110 k-points, cell with vacuum) on 16 vCPUs (Intel Xeon), summing to 51 min.", "Our DFT code, r²SCAN+U single point with band energies, 2 runs (60 atoms, 12 k-points, bands at 29 k-points, spin-polarised, cell with vacuum): 2.8 to 6.4 min each on 16 vCPUs (Intel Xeon).", "Our DFT code, r²SCAN+U single point with band energies (20 atoms, 36 k-points, bands at 1 k-point, spin-polarised): 40 s on 4 vCPUs (Intel Xeon).", "Our DFT code, HSE06 single point with band energies (20 atoms, 36 k-points, bands at 4 k-points, spin-polarised): 8.3 min on 16 vCPUs (Intel Xeon).", "Our DFT code, HSE06 single point, 2 runs (40 atoms, 6 k-points, spin-polarised, cell with vacuum): 82 to 91 min each on 16 vCPUs (Intel Xeon).", "Together these used 73 vCPU-hours.", "These runs were for 4 cuts of its faces together."]}}